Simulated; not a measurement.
{"material": "amorphous SiO₂/largely crystalline HfO₂ with an oxide layer of 75% Lu and 25% W", "family": "dipole layers between amorphous silica and largely crystalline hafnia", "design": {"dopant": "W", "codopant": "Lu", "share": 75}, "added_cations_1e14_per_cm2": {"Lu": 5.44, "W": 1.81}, "method": "Learned potentials made this structure. NEP89 quenched the two films, and PET-MAD relaxed them, and then, with every mass set to 25 u, melted the middle of the stack at 5000 K, held it at 3200 K for 4.5 ps, cooled it to 1400 K in 9 ps and then to 100 K, and relaxed it. r²SCAN at 500 eV (PAW, Γ point, dipole correction) then relaxed it for up to 12 steps, towards 0.12 eV/Å. Atoms tagged 0 stayed where the potentials put them, and those tagged 2 moved as one body. The undoped stacks' and crystalline oxides' values were calculated beforehand in the DFT code, with the same PAW files. A threshold shift is the vacuum step of a blank, which is the same stack with a layer of HfO₂, less this stack's.", "check_against_measurements": "This method missed its check: for six elements, differences between mean shifts were 0.32 V off, where 0.25 was allowed and predicting no change gives 0.44. That supports a large change's direction, and not its size. The other quantities are unchecked. No measured shift was compared for Lu. No measured shift was compared for W.", "limits": "There is no silicon channel, gate metal or fixed charge, and the layer was put at the interface by hand. The potentials have no explicit long-range electrostatics. PET-MAD's energies favour large dipoles more than r²SCAN's do, so it probably exaggerates differences between layers. The slab's free faces can set its gap. The melt's height is fixed by an assumed volume for each oxide, which the added thickness mostly repeats.", "note": "This is one small glass. Its step scatters from glass to glass by 0.6 to 1.2 V, depending on the layer, so only the mean of many is a prediction. A state's shares are as the DFT code divides it among the atoms, and another division would give other shares.", "zero_of_the_shifts": "The blank only adds HfO₂ to HfO₂, which should shift nothing, yet its vacuum step lies 0.26 ± 0.05 V from that of the stack with no layer, for an unknown cause. So the zero of these shifts is unsure by about that much, and those from the blank were mostly more negative than the measured ones. This layer's mean shift is negative from the blank and positive from the stack with no layer, so the calculation doesn't show which way it moves a threshold.", "threshold_shift_of_all_cells_V": {"mean": -0.104, "standard_error": 0.07, "cells": 127, "mean_from_the_stack_with_no_layer": 0.164}, "r2SCAN": {"vacuum_step_hafnia_less_silica_eV": -1.737, "slab_gap_eV": 3.09, "highest_filled_state_shares": {"O": 0.89, "Si": 0.03, "Hf": 0.0, "Lu": 0.08, "W": 0.0}, "lowest_empty_state_shares": {"O": 0.39, "Si": 0.01, "Hf": 0.03, "Lu": 0.02, "W": 0.55}, "threshold_shift_V": -0.266, "largest_force_left_eV_per_angstrom": 0.113, "dopants": {"Lu": {"effective_coordination_number": 5.16, "oxygen_bond_angstrom": 2.197, "share_of_its_oxygens_on_Si": 0.38, "share_of_its_oxygens_on_Hf": 0.46}, "W": {"effective_coordination_number": 4.65, "oxygen_bond_angstrom": 1.833, "share_of_its_oxygens_on_Si": 0.1, "share_of_its_oxygens_on_Hf": 0.4}}, "Si_O_Si_bridges": 41, "oxygens_on_one_Si": 14, "O_O_bonds": 0}, "structure_from_the_learned_potentials": {"cell_angstrom": [10.5, 10.5, 30.0], "elements": "O O Si O Si Si Si O O O O Si O O O O O O O Si O Si O Si O Si Si O O Si O Si O O O O O Si O O Si O Si Si O O Si O O O O Si Si O O O Si O Si O O O O O O O O Si O Si Si O Hf O O Hf O Hf O O Hf O Hf O O O O O Hf Hf O O Hf O O O O Hf O O Hf O O O O O O O Hf Hf O O O O Hf O Hf O Hf Hf O O Hf Hf Hf O O Hf O O Hf O Hf O O O O Hf O Hf O O O O Lu O Lu Lu Lu O W O O O O O Lu W O O O Lu O O O O O", "tags": "01110001101101101001010101101101101111000100010111111011000110001001110122111111122221211221121121211211112212212122222112221121222221112211212111111111111111111111111", "positions_angstrom": [[1.367, 3.552, 9.164], [2.727, 5.871, 11.17], [5.671, 4.556, 10.38], [1.681, 9.767, 17.072], [2.68, 0.043, 7.369], [1.785, 3.06, 7.668], [7.221, 2.867, 6.053], [6.126, 5.995, 14.282], [8.969, 8.624, 10.828], [1.906, 1.447, 7.601], [6.501, 9.115, 11.523], [9.889, 8.818, 14.849], [5.672, 4.278, 8.756], [7.521, 7.818, 16.119], [3.474, 4.87, 13.572], [3.459, 10.0, 8.715], [9.048, 2.288, 15.922], [0.466, 3.497, 6.743], [2.461, 7.602, 8.695], [8.491, 3.951, 16.05], [6.526, 1.433, 5.652], [2.557, 6.244, 14.169], [8.234, 2.994, 7.405], [7.705, 9.686, 10.688], [9.153, 5.465, 6.675], [3.142, 4.501, 11.93], [9.708, 1.084, 11.832], [6.089, 9.77, 6.886], [7.196, 4.011, 10.739], [4.257, 1.022, 15.769], [8.081, 5.749, 8.994], [0.031, 8.974, 10.969], [10.382, 2.099, 10.788], [5.876, 3.805, 6.266], [0.845, 1.191, 15.35], [0.971, 7.776, 11.547], [4.436, 3.796, 11.229], [0.634, 3.497, 10.597], [10.291, 7.312, 7.988], [7.688, 7.738, 7.464], [4.943, 3.433, 7.577], [0.18, 10.279, 11.92], [8.811, 6.591, 7.796], [9.366, 3.856, 6.523], [3.839, 0.305, 6.222], [3.581, 8.387, 10.854], [5.399, 0.698, 6.618], [1.785, 3.609, 11.762], [9.936, 4.632, 10.754], [8.246, 10.114, 17.557], [3.065, 7.445, 13.181], [2.563, 7.409, 11.644], [8.357, 5.136, 10.502], [5.242, 8.067, 8.676], [5.54, 6.072, 10.858], [0.971, 9.216, 14.545], [3.756, 8.474, 9.247], [8.5, 3.417, 5.134], [6.584, 8.789, 8.053], [3.265, 10.382, 15.152], [7.265, 6.932, 18.781], [1.533, 9.385, 7.073], [3.312, 3.668, 7.366], [7.314, 9.8, 9.102], [8.275, 0.62, 11.252], [0.505, 9.265, 9.466], [5.182, 1.82, 7.808], [9.798, 1.3, 14.851], [8.194, 6.175, 11.736], [1.669, 10.305, 15.511], [1.046, 8.33, 8.252], [9.133, 10.31, 14.96], [8.415, 9.639, 23.332], [4.917, 0.574, 24.859], [1.075, 5.814, 13.911], [1.275, 0.101, 19.384], [1.401, 9.406, 21.071], [5.032, 0.041, 19.314], [8.458, 6.758, 21.004], [6.65, 9.395, 19.415], [10.172, 2.69, 20.773], [10.162, 5.507, 23.05], [1.41, 4.388, 23.336], [3.165, 0.251, 23.048], [3.163, 5.498, 23.041], [10.063, 8.066, 16.285], [10.165, 0.256, 23.04], [8.814, 4.827, 17.336], [2.983, 8.114, 17.158], [6.664, 6.974, 24.432], [1.412, 0.573, 24.86], [9.18, 7.904, 13.771], [8.403, 0.179, 19.586], [1.41, 3.015, 24.81], [1.469, 6.89, 20.86], [3.171, 2.292, 15.863], [4.909, 3.016, 24.814], [8.489, 5.264, 19.363], [3.162, 2.972, 22.854], [4.81, 9.394, 21.17], [6.624, 2.861, 20.688], [8.412, 5.827, 24.866], [3.219, 9.444, 19.101], [3.16, 4.146, 19.222], [10.128, 1.268, 19.198], [1.529, 1.54, 20.837], [10.163, 8.23, 22.853], [6.663, 8.228, 22.849], [6.747, 7.873, 20.732], [10.164, 6.977, 24.438], [4.914, 5.825, 24.855], [8.466, 9.339, 21.194], [10.165, 2.98, 22.852], [2.499, 1.671, 18.5], [3.164, 6.972, 24.429], [3.164, 8.224, 22.845], [10.165, 1.723, 24.434], [6.665, 0.255, 23.042], [6.665, 1.721, 24.438], [3.142, 2.877, 20.836], [10.075, 9.239, 19.182], [8.415, 0.573, 24.86], [1.414, 9.638, 23.331], [3.164, 1.721, 24.438], [10.178, 7.902, 20.775], [4.957, 6.889, 20.468], [8.413, 8.268, 24.806], [3.222, 8.016, 20.677], [4.913, 8.266, 24.803], [8.416, 3.015, 24.808], [4.913, 4.384, 23.335], [6.665, 5.503, 23.044], [8.414, 4.39, 23.338], [1.561, 4.28, 17.171], [8.37, 4.097, 21.179], [6.695, 4.245, 19.237], [1.416, 8.267, 24.804], [4.915, 9.638, 23.332], [4.744, 1.602, 20.48], [8.782, 8.141, 17.735], [1.416, 5.826, 24.862], [4.903, 4.016, 21.254], [6.659, 2.976, 22.857], [1.443, 4.095, 21.222], [5.066, 5.502, 18.737], [6.947, 3.44, 16.223], [9.623, 5.928, 13.33], [7.026, 1.291, 16.733], [5.289, 4.212, 15.243], [2.968, 6.857, 18.665], [2.847, 3.152, 17.501], [5.53, 1.62, 15.024], [10.166, 4.056, 19.374], [4.868, 0.624, 17.25], [4.543, 3.766, 17.286], [8.339, 1.631, 20.997], [1.303, 5.4, 19.324], [5.907, 7.418, 15.565], [10.012, 6.751, 18.955], [2.89, 6.768, 15.664], [4.864, 8.433, 16.836], [6.361, 7.252, 12.342], [5.598, 8.46, 14.176], [9.659, 1.784, 13.312], [5.322, 5.92, 16.627], [6.803, 1.44, 18.941], [8.789, 4.631, 14.654]]}, "structure_after_r2SCAN": {"cell_angstrom": [10.5, 10.5, 30.0], "elements": "O O Si O Si Si Si O O O O Si O O O O O O O Si O Si O Si O Si Si O O Si O Si O O O O O Si O O Si O Si Si O O Si O O O O Si Si O O O Si O Si O O O O O O O O Si O Si Si O Hf O O Hf O Hf O O Hf O Hf O O O O O Hf Hf O O Hf O O O O Hf O O Hf O O O O O O O Hf Hf O O O O Hf O Hf O Hf Hf O O Hf Hf Hf O O Hf O O Hf O Hf O O O O Hf O Hf O O O O Lu O Lu Lu Lu O W O O O O O Lu W O O O Lu O O O O O", "tags": "01110001101101101001010101101101101111000100010111111011000110001001110122111111122221211221121121211211112212212122222112221121222221112211212111111111111111111111111", "positions_angstrom": [[1.367, 3.552, 9.164], [2.702, 5.758, 11.091], [5.654, 4.479, 10.374], [1.776, 9.453, 16.929], [2.68, 0.043, 7.369], [1.785, 3.06, 7.668], [7.221, 2.867, 6.053], [6.137, 5.728, 14.198], [8.972, 8.557, 10.787], [1.906, 1.447, 7.601], [6.504, 9.027, 11.5], [9.966, 8.593, 14.725], [5.672, 4.278, 8.756], [7.611, 7.411, 16.016], [3.492, 4.704, 13.466], [3.459, 10.0, 8.715], [9.239, 2.056, 15.893], [0.466, 3.497, 6.743], [2.461, 7.602, 8.695], [8.603, 3.676, 15.915], [6.526, 1.433, 5.652], [2.615, 6.057, 14.081], [8.234, 2.994, 7.405], [7.708, 9.622, 10.682], [9.153, 5.465, 6.675], [3.131, 4.382, 11.844], [9.733, 0.991, 11.808], [6.089, 9.77, 6.886], [7.184, 3.938, 10.715], [4.401, 0.645, 15.607], [8.081, 5.749, 8.994], [0.034, 8.892, 10.952], [10.36, 2.018, 10.741], [5.876, 3.805, 6.266], [1.002, 0.907, 15.222], [0.978, 7.676, 11.488], [4.41, 3.662, 11.132], [0.61, 3.419, 10.577], [10.291, 7.312, 7.988], [7.688, 7.738, 7.464], [4.943, 3.433, 7.577], [0.201, 10.188, 11.907], [8.811, 6.591, 7.796], [9.366, 3.856, 6.523], [3.839, 0.305, 6.222], [3.578, 8.327, 10.846], [5.399, 0.698, 6.618], [1.758, 3.505, 11.737], [9.91, 4.56, 10.77], [8.307, 9.721, 17.429], [3.099, 7.281, 13.113], [2.57, 7.298, 11.588], [8.328, 5.079, 10.474], [5.242, 8.067, 8.676], [5.489, 5.973, 10.892], [1.045, 8.949, 14.39], [3.756, 8.474, 9.247], [8.5, 3.417, 5.134], [6.584, 8.789, 8.053], [3.378, 10.03, 15.005], [7.342, 6.581, 18.681], [1.533, 9.385, 7.073], [3.312, 3.668, 7.366], [7.314, 9.8, 9.102], [8.283, 0.537, 11.28], [0.505, 9.265, 9.466], [5.182, 1.82, 7.808], [9.946, 1.082, 14.786], [8.16, 6.107, 11.699], [1.786, 9.991, 15.369], [1.046, 8.33, 8.252], [9.248, 10.103, 14.877], [8.486, 9.212, 23.185], [4.988, 0.148, 24.712], [1.115, 5.669, 13.873], [1.346, -0.277, 19.256], [1.47, 9.005, 20.937], [5.105, -0.345, 19.156], [8.546, 6.358, 20.88], [6.718, 9.039, 19.312], [10.241, 2.304, 20.621], [10.234, 5.08, 22.904], [1.482, 3.961, 23.189], [3.236, -0.176, 22.901], [3.234, 5.072, 22.894], [10.154, 7.8, 16.137], [10.236, -0.17, 22.893], [8.867, 4.58, 17.196], [3.065, 7.804, 17.102], [6.736, 6.548, 24.286], [1.484, 0.146, 24.714], [9.214, 7.716, 13.649], [8.48, -0.211, 19.458], [1.482, 2.589, 24.663], [1.54, 6.484, 20.747], [3.339, 1.944, 15.684], [4.981, 2.59, 24.667], [8.565, 4.891, 19.238], [3.234, 2.546, 22.707], [4.866, 8.997, 21.028], [6.701, 2.461, 20.533], [8.483, 5.4, 24.72], [3.276, 9.075, 18.978], [3.234, 3.743, 19.071], [10.199, 0.888, 19.075], [1.61, 1.141, 20.695], [10.235, 7.803, 22.706], [6.735, 7.801, 22.702], [6.824, 7.48, 20.581], [10.236, 6.55, 24.291], [4.985, 5.399, 24.708], [8.55, 8.933, 21.05], [10.236, 2.554, 22.706], [2.565, 1.291, 18.341], [3.236, 6.545, 24.282], [3.235, 7.798, 22.698], [10.237, 1.297, 24.287], [6.737, -0.171, 22.895], [6.736, 1.295, 24.291], [3.22, 2.474, 20.687], [10.157, 8.861, 19.043], [8.486, 0.147, 24.713], [1.485, 9.212, 23.184], [3.236, 1.295, 24.291], [10.264, 7.508, 20.636], [5.029, 6.499, 20.351], [8.485, 7.842, 24.659], [3.292, 7.618, 20.55], [4.984, 7.84, 24.656], [8.487, 2.588, 24.661], [4.985, 3.957, 23.188], [6.736, 5.076, 22.897], [8.486, 3.964, 23.191], [1.688, 3.908, 16.991], [8.453, 3.694, 21.035], [6.791, 3.864, 19.103], [1.488, 7.84, 24.657], [4.987, 9.211, 23.185], [4.817, 1.203, 20.33], [8.894, 7.757, 17.598], [1.487, 5.399, 24.715], [4.978, 3.613, 21.098], [6.73, 2.55, 22.71], [1.512, 3.689, 21.069], [5.125, 5.087, 18.644], [7.074, 3.112, 16.025], [9.684, 5.723, 13.203], [7.156, 0.956, 16.599], [5.377, 3.888, 15.139], [3.027, 6.492, 18.56], [2.952, 2.756, 17.331], [5.702, 1.198, 14.887], [10.228, 3.667, 19.212], [4.962, 0.26, 17.111], [4.668, 3.359, 17.182], [8.408, 1.231, 20.872], [1.39, 5.004, 19.194], [5.954, 7.086, 15.543], [10.111, 6.377, 18.818], [3.026, 6.526, 15.568], [4.973, 8.059, 16.888], [6.357, 7.166, 12.345], [5.616, 8.229, 14.234], [9.733, 1.664, 13.293], [5.377, 5.552, 16.542], [6.887, 1.077, 18.804], [8.908, 4.361, 14.522]]}, "run_times": ["melt and quench of 2 cells with the learned potential PET-MAD, 64 runs (167 atoms): 3,317 to 6,830 s each on 4 vCPUs (AMD EPYC).", "r²SCAN relaxation, 128 runs (167 atoms): 148 to 882 s each on 16 vCPUs (AMD EPYC, Intel Xeon).", "HSE06 single point, 4 runs (167 atoms): 535 to 853 s each on 16 vCPUs (AMD EPYC, Intel Xeon)."]}